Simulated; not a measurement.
{"material": "amorphous Co₇₀Hf₁₆B₁₄", "nominal_atomic_percent": {"B": 14.0, "Co": 70.0, "Hf": 16.0}, "how_its_cells_were_made": "The learned potential PET-OMat-S 1.0 cooled 4 melts of about 100 atoms (starting temperature 3700 to 4300 K) at 100 to 120 K/ps, with its pressure corrected to DFT's, to 45% of their starting temperature, and then to 300 K in a few ps. VASP, in r²SCAN at one k-point, with collinear spin from a ferromagnetic start, then relaxed each glass's atoms and volume at 0 K. So fast a quench leaves more disorder than a real glass has, and the composition may really crystallise or unmix.", "cell": "Number 2 of 4. One cell's values scatter about the glass's.", "atoms_in_the_cell": {"B": 14, "Co": 70, "Hf": 16}, "structure": {"method": "A learned potential's quench, relaxed in r²SCAN by VASP.", "cubic_cell_side_angstrom": 10.513, "positions_angstrom": {"B": [[7.8, 8.5, 8.87], [2.23, 0.67, 8.71], [6.9, 5.56, 3.14], [8.63, 10.26, 9.07], [5.95, 4.38, 2.01], [2.51, 9.02, 1.89], [5.97, 8.57, 4.04], [6.62, 2.07, 4.12], [8.54, 8.75, 2.21], [10.02, 6.03, 4.31], [7.02, 2.9, 1.13], [10.24, 9.77, 10.35], [0.02, 1.51, 1.61], [0.27, 6.68, 9.59]], "Co": [[1.83, 0.4, 2.16], [7.49, 4.85, 0.93], [8.94, 5.59, 2.63], [9.43, 3.25, 1.65], [2.88, 3.58, 4.34], [2.1, 4.53, 6.33], [7.28, 7.13, 1.57], [3.4, 2.1, 1.24], [2.63, 7.34, 3.05], [7.57, 3.56, 3.14], [5.34, 3.4, 0.17], [8.15, 9.34, 0.25], [2.5, 8.4, 6.42], [9.83, 8.31, 9.15], [8.42, 1.69, 4.92], [5.88, 0.23, 3.89], [9.78, 5.31, 0.19], [9.56, 7.47, 0.93], [8.96, 3.5, 6.82], [6.63, 8.77, 5.95], [10.17, 7.78, 3.21], [1.88, 1.53, 4.92], [1.98, 0.04, 6.83], [5.35, 4.4, 3.97], [7.72, 6.73, 9.92], [1.85, 5.94, 10.35], [10.23, 0.64, 6.02], [8.61, 9.42, 7.18], [5.38, 6.06, 0.59], [7.05, 1.26, 10.14], [7.03, 4.71, 7.37], [1.1, 8.34, 0.77], [10.42, 5.17, 6.19], [4.21, 9.34, 2.77], [0.25, 8.71, 6.76], [9.33, 7.45, 5.51], [4.64, 8.78, 7.29], [3.96, 10.37, 5.46], [4.23, 0.15, 8.53], [3.34, 2.1, 6.94], [6.82, 3.37, 5.63], [1.25, 6.65, 7.66], [8.53, 1.38, 7.81], [4.05, 6.83, 9.18], [7.66, 7.39, 3.8], [3.19, 2.12, 9.56], [1.35, 6.78, 5.05], [4.17, 8.08, 4.89], [10.11, 9.95, 1.85], [3.48, 7.49, 0.9], [0.1, 0.01, 8.38], [6.23, 7.34, 8.13], [9.45, 1.19, 10.36], [3.63, 1.09, 3.36], [1.54, 2.75, 2.62], [5.22, 6.9, 2.9], [5.43, 0.64, 1.16], [3.46, 5.77, 4.52], [3.34, 10.17, 0.4], [8.2, 5.2, 4.95], [1.22, 0.71, 10.47], [5.42, 2.44, 2.55], [3.61, 6.44, 6.87], [6.58, 10.05, 8.5], [5.86, 5.19, 9.12], [4.72, 2.25, 5.04], [6.6, 9.2, 2.27], [4.53, 4.23, 6.31], [10.42, 1.1, 3.62], [0.3, 4.73, 8.58]], "Hf": [[0.76, 2.45, 7.64], [1.47, 9.43, 4.22], [5.59, 2.54, 8.31], [8.0, 0.96, 2.16], [8.4, 3.55, 9.46], [1.07, 3.36, 0.17], [6.01, 6.37, 5.56], [8.84, 6.43, 7.7], [2.16, 8.71, 9.03], [3.59, 4.7, 1.8], [0.89, 5.63, 2.29], [5.52, 8.73, 10.4], [3.17, 4.48, 8.75], [8.67, 9.66, 4.47], [10.19, 3.52, 4.32], [6.44, 0.68, 6.27]]}}, "density": {"method": "The volume that VASP's r²SCAN gave after the learned potential's quench.", "known_error": "Against 31 measured amorphous metals it was 3% high on average, and its root-mean-square error in a change was 9%.", "g_per_cm3": 10.2}}